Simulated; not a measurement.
{"formula": "Ba2AuAl2", "space_group": "C2/c", "property": "Mössbauer parameters", "of": {"nucleus": "197Au"}, "method": {"name": "r²SCAN", "program": "dft", "known_error": "Those of linear gold(I) were 11 to 38% too small, and those of square-planar gold(III) up to 1.9 mm/s off, most of all where the measured one is near zero."}, "notes": ["Spin–orbit coupling is left out, which can move the gradients at and beside Au. In our tests it moved some heavy elements' by next to nothing, and Bi's in Bi₂Se₃ by over half.", "Where the asymmetry is near 1, the signs and Vzz's axis say little.", "The line was fitted to shifts from −1.47 to +2.45 mm/s, so one outside that range may be further off."], "caution": "The crystal's structure or ground state is in some doubt; see the notes after the results.", "values": {"sites": {"Au": {"isomer_shift_mm_per_s": null, "quadrupole_splitting_mm_per_s": 2.55, "Vzz_1e21_V_per_m2": 21.4, "asymmetry": 0.88, "Vzz_axis": "at 79° to its shortest bond (to Al)"}}}, "structure": {"cell": {"a": 11.666, "b": 7.608, "c": 7.638, "beta": 114.05}, "sites": [["Ba", "8f", 0.1898, 0.0076, 0.4727], ["Au", "4e", 0, 0.6502, 0.25], ["Al", "8f", 0.0444, 0.3494, 0.1092]], "relaxed_in": "r²SCAN", "starting_structure": "a calculated one from the Alexandria database"}, "ground_state": {"method": "r²SCAN", "program": "dft", "energy_above_hull_meV_per_atom": 100, "magnetic_order": "none"}, "notes_on_the_results": {"notes": ["The parameters are for atoms at rest. Velocities are for the γ ray of 77.3 keV. The splitting has the sign of eQVzz, for the ground level's tabulated quadrupole moment Q of +547 mb (Stone, IAEA, INDC(NDS)-0833, 2021).", "At Au the isomer shift comes out as +4.80 mm/s.", "By Löwdin's projections in the DFT code, Au's d orbitals hold 9.61 electrons, and dxy + dx²−y² − (dxz + dyz)/2 − dz² is −0.08, with z along the axis of Vzz. These counts move charge from anions to cations, so they compare only between sites with like neighbours, and to about 0.03 electron. A positive imbalance makes Vzz more positive, but uneven p orbitals, which aren't counted, often outweigh it.", "The isomer shift is against a source in Pt, from the density at the nucleus by a straight line that is fitted to the measured shifts of 12 sites. It misses those by nearly a fifth of their range, so the shift isn't given as a value.", "The remaining notes are on the crystal's structure and ground state.", "Started from a learned potential's guess instead, DFT relaxes the crystal into another form, with space group C2/c and 31.34 Å³ per atom, which is 4 meV per atom lower."]}, "run_times": {"this_property": ["r²SCAN single point with electric field gradients (10 atoms, 1,296 k-points): 77 s on 16 vCPUs (Intel Xeon).", "r²SCAN single point with electric field gradients on a coarser k-mesh as a check (10 atoms, 648 k-points): 2.1 min on 4 vCPUs (Intel Xeon).", "r²SCAN single point (10 atoms, 294 k-points): 27 s on 16 vCPUs (Intel Xeon).", "Together these used 36 vCPU-minutes."]}}